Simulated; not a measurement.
{"property": "charge levels of a point defect", "host": "litharge-type SnO", "formula": "SnO", "space_group": "P4/nmm", "defect": "a vacancy of Sn", "symbol": "v_Sn", "method": "The defects' values and the gaps are calculated by DFT, and not measured. The main ones are the hybrid HSE06's, with r²SCAN's beside them where those were obtained. The program is the DFT code, a plane-wave PAW code, at 420 eV, with one mean-value k-point in each supercell. In every functional the cell is held at r²SCAN's lattice, and the host's sites and the distances between them are r²SCAN's. At each charge r²SCAN relaxed many starts in the small cell (sites, bonds made or broken, spins and random moves), and the best of those in the main cell. HSE06 then relaxed the best few at the charges that might be stable, with further starts where a carrier might settle on one atom. Charged cells have Kumagai and Oba's correction (Phys. Rev. B 89, 195205), by our own code, with the static permittivity. Band edges are the perfect crystal's in the same functional, a hybrid's from a coarse mesh plus r²SCAN's change to a fine one, and they aren't shifted to the measured gap. As a check of the size, r²SCAN's lowest structures were relaxed again in the large cell. There is no spin–orbit coupling, dispersion term or vibrational energy. Each run's spin is collinear and fixed. Open shells with no net spin were tried only on dangling bonds in a covalent crystal, or where some moments had turned over by themselves. Holes on separate anions were mostly tried only with parallel spins, so their net spin is undecided.", "known_error": "Against 60 measured levels of pairs, most of them in Si and none a deep one in an oxide, this method's HSE06 missed by 0.09 eV on average and by at most 0.42, so close levels or spins may be in the wrong order, and 14 of the 60 came out metastable or at or beyond a band's edge. Against 18 measured binding energies HSE06 missed by 0.21 eV on average and by at most 0.74, nearly always binding too strongly. Other functionals' values weren't checked against measurements. Levels in wide-gap oxides and nitrides are probably less sure, since they move with the share of exact exchange. The large cell moved about 95% of r²SCAN's levels and bindings by 0.09 eV or less, though it tends to move a layered host's further. Searching 61 defects again, with three times the random moves, found a lower state in HSE06 for 5 of them, by 0.2 to 0.5 eV, and at 7 of 183 stable charges.", "definitions": "Each charge has the lowest sites, shape and spin that were found for it, so a level may join states on unlike sites. Levels are thermodynamic. Stable charges, structures and unlabelled values are HSE06's. A level at or just beyond an edge is of a localised state, and may lie inside the real gap, above all where HSE06's is too narrow. Another functional's values are for the same charges, from its own valence band, and may lie outside its own gap. They're left out where no such state was obtained in it, or its lowest isn't counted. A state isn't counted if a carrier has over 30% of its weight spread on the far half of the atoms, so shallow, hydrogen-like levels are missing, and such a donor or acceptor shows as charged across the gap. Nor is one in which the host breaks down at an extreme charge, by joining its anions with more holes than the parts bring or by further atoms leaving their sites, though most that have a milder charge's shape do count, as do most pairs with v_O at +2. Such states weren't searched in full. A state's energy is its cell's less the perfect cell's, with its electrons exchanged at the valence band's top and no reservoir for its atoms. Its nearest atoms are in Å from its middle. An atom's moment is the spin in its share of the cell, which can be a neighbour's dangling bond's. A small v is a vacancy.", "notes_with_values_in_HSE06_unless_they_name_another_method": [], "band_gap_eV": {"HSE06": 0.61, "r2SCAN": 0.37}, "stable_charges_in_HSE06": [-2], "charge_transition_levels": [], "states": [{"method": "HSE06", "charge": -2, "stable_for_fermi_levels_eV": [0.0, 0.61], "net_spin_μB": 0, "structure": "A 4-fold site of Sn is empty.", "energy_eV": {"HSE06": 6030.042}, "of_which_Kumagai_Oba_correction_eV": 0.758, "nearest_atoms": ["O 0.01 2.08 1.30", "O -0.01 -2.08 1.31", "O -2.12 0.03 1.27", "O 2.13 -0.03 1.27"]}], "search": {"charges_tried": [-4, -3, -2, -1, 0], "r2SCAN_relaxations_in_the_small_cell": 311, "r2SCAN_relaxations_in_the_main_cell": 10, "HSE06_relaxations": 1}, "host_crystal": {"lattice": "relaxed in r²SCAN", "primitive_cell_Å": ["3.8076 0.0000 0.0000", "0.0000 3.8076 0.0000", "0.0000 0.0000 4.9395"], "atoms_Å": ["Sn 0.9519 0.9519 1.1471", "Sn 2.8557 2.8557 3.7924", "O 2.8557 0.9519 0.0000", "O 0.9519 2.8557 0.0000"], "static_permittivity_in_r2SCAN_xx_yy_zz": [20.8, 20.8, 11.6], "supercells": {"small": {"atoms": 72, "nearest_image_Å": 11.3}, "main": {"atoms": 120, "nearest_image_Å": 13, "matrix": [[-1, -2, 2], [2, 1, 2], [-2, 3, 0]], "k_point": [0.23, -0.23, -0.25]}, "large": {"atoms": 240, "nearest_image_Å": 17}}}, "run_times": ["search of many r²SCAN relaxations, four at a time, in the small cell, 5 runs (71 atoms): 1,359 to 1,802 s each on 16 vCPUs (AMD EPYC).", "r²SCAN relaxation, in the main cell, 11 runs: 51 to 195 s each on 8 vCPUs (AMD EPYC).", "HSE06 band edges, in the primitive cell (4 atoms): 7 s on 32 vCPUs (AMD EPYC).", "r²SCAN band edges, in the primitive cell, 2 runs (4 atoms): 6 to 8 s each on 32 vCPUs (AMD EPYC).", "HSE06 relaxation, in the main cell, 2 runs: 6 s each on one H100.", "r²SCAN relaxation, in the large cell, 2 runs: 5 to 6 s each on one H100."]}